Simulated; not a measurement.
{"formula": "Y4Pd15Bi", "space_group": "P4/mmm", "property": "optical response and colour of a metal", "method": {"name": "r²SCAN", "program": "dft", "known_error": "In our tests on 21 metals, its reflectance near 633 nm missed the measured one by 4 percentage points in the median, but by 19 to 28 in copper, TiN and AuAl₂, and in an earlier test by 38 in VN."}, "notes": ["The spectrum is that of independent particles, without local fields or spin–orbit coupling. The free electrons' damping isn't calculated, but taken as 0.1 eV. The transitions between bands are smeared by 0.1 eV, and their lifetimes, which would smooth peaks and dips, are left out.", "A reflectance is a flat surface's at normal incidence, and the colour is that of its mirror reflection in daylight. They and ε are means over polarisations. The film is free-standing and has that mean ε, and the sunlight is AM1.5G. The sphere is far smaller than the wavelength, and a value for a range is a mean over photon energy.", "The lowest plasmon is taken as the first energy at which ε₁ rises through zero with an ε₂ under 2, or under 5 if that zero is sharp. The strongest peak of energy loss can lie far higher. Over 8 eV ε₁ often grazes zero, so the plasmon can be many eV wide, and another zero could have counted. Its energy hasn't been tested against measurement."], "values": {"unscreened_plasma_energy_of_free_electrons_eV": 3.34, "least_unscreened_plasma_energy_over_polarisations_eV": 2.8, "polarisation_of_plasmon_and_onset": "across c", "lowest_plasmon_eV": 9.43, "interband_onset_eV": null, "reflectance_percent": {"450 nm": 57, "550 nm": 50, "633 nm": 47, "650 nm": 46}, "permittivity_at_633_nm": {"ε1": 11, "ε2": 18}, "interband_ε2": {"0.5 eV": 40, "0.75 eV": 31, "1 eV": 21, "1.25 eV": 16, "1.5 eV": 16, "2 eV": 19, "3 eV": 20, "5 eV": 9.5}, "colour_CIELAB": {"L*": 76, "a*": 0, "b*": -6, "C*": 6}, "sunlight_absorbed_by_an_opaque_piece_percent": 48, "daylight_through_a_10_nm_film_percent": 20, "width_of_hyperbolic_range_eV": 0.0, "absorption_of_a_small_sphere_in_water_um2_per_um3": {"400 to 700 nm": 10, "700 to 1350 nm": 5.9}, "mean_interband_ε2_from_800_to_2500_nm": 23}, "structure": {"cell": {"a": 4.095, "c": 20.472}, "sites": [["Y", "2g", 0, 0, 0.2014], ["Y", "2g", 0, 0, 0.4002], ["Pd", "1c", 0.5, 0.5, 0], ["Pd", "2e", 0, 0.5, 0.5], ["Pd", "2h", 0.5, 0.5, 0.1977], ["Pd", "2h", 0.5, 0.5, 0.3997], ["Pd", "4i", 0, 0.5, 0.0991], ["Pd", "4i", 0, 0.5, 0.2995], ["Bi", "1a", 0, 0, 0]], "relaxed_in": "r²SCAN", "starting_structure": "a calculated one from the Alexandria database"}, "ground_state": {"method": "r²SCAN", "program": "dft", "energy_above_hull_meV_per_atom": 0, "magnetic_order": "none"}, "notes_on_the_results": {"notes": ["The free electrons' plasma energy is 3.34 eV (3.6 across c and 2.8 along c). The plasmon is given for light polarised across c, where the crystal conducts best. That polarisation's ε₁ first rises through zero at 1.01 eV, but with an ε₂ of 18 that is too damped to count as a plasmon. The lowest zero that is sharp, or has little loss, is the plasmon at 9.43 eV.", "Up to 8 eV, the mean ε₂ of the transitions between bands has local peaks of 25 at 2.7 eV and 12 at 4.3 eV. For light polarised across c, the ε₂ of the transitions between bands is already over 1 at 0.3 eV, the lowest energy that is looked at, so no onset is given. A clear window, in which it stays under 1 just above the plasmon, is looked for only where the plasmon lies under 5 eV.", "At 633 nm, depending on the polarisation, it reflects 50% across c and 41% along c, a contrast of 9 points.", "Between 0.5 and 5 eV, a small sphere of it in water absorbs with its most prominent peak at 3.80 eV, where its cross-section for each volume is 40 μm² per μm³ and ε is −1.2 + 8.9i for the polarisation that absorbs most. By 5 eV that cross-section has risen further, to 56. The sphere's plasmon needs ε₁ near −3.5 and a small ε₂.", "From 1.01 eV to 1.33 eV, ε₁ is negative for one polarisation and positive for another, and that is the widest of several such stretches. But to count as hyperbolic it has to be larger in size than ε₂ in both, and no such range is 0.05 eV wide. Within that stretch it comes nearest at 1.08 eV, where ε is 2.0 + 16i across c and −2.9 + 26i along c."]}, "run_times": {"this_property": ["r²SCAN single point with independent-particle optics (20 atoms, 256 k-points, 128-point k-mesh for the optics, 363 bands, k·p interpolation between the k-points): 63 s on 16 vCPUs (AMD EPYC)."]}}